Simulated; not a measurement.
{"formula": "NiO", "space_group": "Fm-3m", "property": "the optical frequencies, with the atoms that move in each", "method": {"name": "lattice dynamics at Γ, starting from the crystal as relaxed in rev-vdW-DF2", "program": "VASP 6.6.1", "run_in": "rev-vdW-DF2", "as_run": ["VASP calculated the vibrations at Γ from displacements in rev-vdW-DF2, for the relaxed crystal, in its magnetic order and averaged over that order's domains."], "in_general": "The harmonic frequencies at the zone centre of the primitive cell are calculated in the ground state's own method and magnetic order, for a metal or an insulator. They leave out the longitudinal shift, anharmonicity and the rest of the zone, so they can't show that a crystal is stable. Against 15 or more crystals' measurements, r²SCAN's and HSE06's highest frequency was typically 2 or 3% off, more if soft. Our DFT code gives the force constants, or VASP the forces on displaced atoms, from which our own scripts take them. The scripts impose the crystal's symmetry and the acoustic sum rule, and find the modes."}, "notes": ["VASP calculated the vibrations at Γ from displacements in rev-vdW-DF2, for the relaxed crystal, in its magnetic order and averaged over that order's domains."], "structure": {"cell": {"a": 4.162}, "sites": [["Ni", "4a", 0, 0, 0], ["O", "4b", 0.5, 0.5, 0.5]], "relaxed_in": "rev-vdW-DF2", "starting_structure": "a measured one from the Crystallography Open Database"}, "values": {"lowest_optical_vibration_at_Γ_in_cm⁻¹": 353, "highest_vibration_at_Γ_without_the_longitudinal_shift_in_cm⁻¹": 353}, "notes_on_the_results": {"notes": ["Optical vibrations at Γ in cm⁻¹: 353 (×3). Its kinetic energy is 79% O and 21% Ni. In a polar crystal these are the transverse frequencies.", "Each element's frequency in cm⁻¹, if one of its atoms moved in every primitive cell, all in step, with the other atoms held, as a root mean square over sites and directions: Ni 163 and O 313. That leaves out the forces between an atom and its own copies, the nearest 2.9 Å away, so an atom that moved alone could be far faster. The root mean square of all the frequencies at Γ, with the three acoustic ones as zero, is 249 cm⁻¹."]}, "run_times": {"this_calculation": ["VASP, rev-vdW-DF2 forces in one displaced cell for Γ phonons, 2 runs (4 atoms, 784 k-points, spin-polarised): 2.0 to 2.2 min each on 16 vCPUs (AMD EPYC)."]}}